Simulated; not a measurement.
{"material": "amorphous Al₅₀La₅₀ oxide", "family": "amorphous high-κ oxides", "design": {"base": "Al", "second": "La", "second_percent": 50, "third": null, "third_percent": 0, "fourth": null, "fourth_percent": 0, "nitrogen": 0}, "nominal_atomic_percent": {"Al": 20.0, "La": 20.0, "O": 60.0}, "method": "One cell of this glass, which learned potentials quenched from the melt and DFT then relaxed. One cell's values scatter about the glass's. Springs kept the hot anions from pairing. So fast a quench leaves more disorder than a real glass has, and the composition may really crystallise or unmix. VASP then calculated the cells in r²SCAN+rVV10 at one k-point, without spin. A cell counts as relaxed if no force is over 0.15 eV/Å. A learned potential proposes how the ions follow a strain or a field, and directions in which it slides are pinned. That can leave one cell's modulus a fifth too high. The moduli are Voigt's averages, an upper bound. Neighbours are counted within 1.32 times the cation's usual distance to its three nearest anions, and their means are over the cations. The mean bond length averages each kind of bond's median. The formation energy is from the elements' crystals and molecules, whose runs had their own cutoff and k-meshes, with no correction. The electrons' responses are plain r²SCAN's. The spectrum is of independent electrons on a finer mesh, with the empty bands raised by HSE06's shift. Tauc's line is fitted where α is 30,000 to 200,000 per cm, and no gap is given where it ends well below the cells' lowest transitions. The index is at 633 nm, from ε∞ in a finite field, with that spectrum's dispersion.", "check_against_measurements": {"summary": "Against measurements on dense films and bulk glasses of oxides and oxynitrides, this method's mean error, and its root-mean-square error in a change, were: density 1% low and 5% (45 cases); Young's modulus 18% low and 21% (29 cases); index 1% high and 3% (34 cases); dielectric constant κ 3% low and 37% (76 cases); Tauc gap 13% low and 23% (31 cases, and 1 with no value). Over amorphous materials of all sorts, they were 1% high and 2% for 50 bond lengths, and 1% high and 13% for 53 coordination numbers. No formation energy or thermal conductivity was compared.", "properties": {"density": {"bar": "met", "least_change_taken_as_resolved": "12%"}, "Young's modulus": {"bar": "missed, with an error in a change of 21% (23% among films), against a bar of 11% and 64% for predicting no change", "least_change_taken_as_resolved": "26%"}, "refractive index": {"bar": "missed, with an error in a change of 4.1% among films, against a bar of 3.5% and 19% for predicting no change", "least_change_taken_as_resolved": "7%"}, "dielectric constant κ": {"bar": "missed, with an error in a change of 37% (45% among films), against a bar of 15% and 90% for predicting no change", "least_change_taken_as_resolved": "57%"}, "Tauc gap": {"bar": "missed, with an error in a change of 23%, against a bar of 9% and 39% for predicting no change", "least_change_taken_as_resolved": "26%"}, "mean bond length": {"bar": "missed, with an error in a change of 2.7% among films, against a bar of 2% and 22% for predicting no change", "least_change_taken_as_resolved": "4%"}, "mean coordination number": {"bar": "missed, with an error in a change of 13% (15% among films), against a bar of 10% and 69% for predicting no change", "least_change_taken_as_resolved": "17%"}}}, "known_limit": "In the comparison with measurements, five of nine films with much La or Zr had a calculated κ of 1.6 to 1.8 times the measured one, though two of LaLuO₃ had a third too little. So a rise in κ that comes from adding either may not be real.", "atoms_in_the_cell": {"Al": 20, "La": 20, "O": 60}, "density_g_per_cm3": 5.031, "youngs_modulus_gpa": 94.479, "mean_coordination": 5.625, "mean_bond_length_angstrom": 2.209, "formation_energy_ev_per_atom": -3.477, "bulk_modulus_gpa": 92.063, "shear_modulus_gpa": 35.546, "failures": [], "structure_from_the_learned_potential": {"cubic_cell_side_angstrom": 11.223, "positions_angstrom": {"Al": [[1.275, 3.632, 6.284], [5.836, 9.738, 10.57], [1.95, 3.93, 9.274], [4.367, 6.092, 10.004], [8.156, 8.734, 8.632], [1.986, 10.002, 1.276], [5.812, 7.859, 5.247], [1.664, 5.478, 3.749], [9.947, 7.129, 2.889], [4.664, 10.568, 6.416], [1.503, 7.337, 1.606], [5.737, 1.788, 7.081], [10.221, 4.297, 7.979], [8.367, 1.954, 8.651], [8.539, 11.114, 10.656], [3.958, 3.286, 5.334], [7.445, 5.521, 3.715], [2.835, 1.544, 7.783], [1.097, 6.292, 9.709], [5.212, 8.423, 7.923]], "La": [[7.297, 6.083, 0.05], [0.307, 1.03, 10.663], [6.964, 5.198, 7.353], [7.957, 10.615, 5.633], [9.637, 3.379, 4.738], [5.14, 0.332, 3.369], [3.081, 6.523, 6.552], [7.779, 9.302, 2.133], [1.783, 2.021, 3.262], [2.531, 9.392, 9.318], [4.987, 1.633, 10.343], [10.398, 8.476, 10.792], [4.546, 7.916, 2.152], [7.883, 2.462, 1.709], [2.105, 9.269, 4.55], [11.106, 0.299, 6.661], [10.355, 7.462, 6.033], [10.443, 11.098, 2.977], [11.035, 4.415, 1.006], [4.389, 4.468, 2.216]], "O": [[6.057, 0.671, 5.779], [11.055, 2.966, 7.052], [7.507, 3.72, 3.713], [9.042, 1.508, 10.249], [3.713, 9.282, 7.297], [5.536, 2.596, 1.112], [6.244, 8.514, 0.528], [9.167, 7.451, 1.329], [2.689, 5.485, 9.797], [8.689, 3.653, 8.494], [4.128, 2.448, 3.796], [9.609, 8.646, 3.813], [4.108, 7.757, 4.737], [8.66, 8.763, 6.974], [3.285, 4.816, 4.821], [2.683, 8.384, 0.626], [1.987, 4.599, 7.51], [0.104, 4.896, 9.241], [0.463, 9.36, 6.243], [1.953, 4.125, 2.34], [2.556, 2.354, 6.171], [4.716, 5.944, 0.471], [8.843, 0.787, 7.451], [0.845, 8.966, 2.271], [9.19, 5.809, 3.759], [4.329, 10.625, 10.422], [2.745, 6.548, 2.642], [5.305, 3.366, 6.453], [4.25, 7.69, 9.283], [0.944, 0.222, 4.47], [4.377, 0.721, 7.626], [9.087, 9.963, 9.482], [1.558, 0.54, 8.417], [6.859, 11.125, 11.088], [9.626, 0.988, 4.88], [0.654, 6.603, 0.156], [0.276, 6.299, 2.641], [8.548, 7.279, 9.537], [10.339, 2.48, 2.457], [1.244, 0.5, 1.56], [6.297, 8.982, 3.813], [6.454, 9.178, 8.985], [0.839, 7.729, 8.827], [3.733, 10.862, 5.003], [7.597, 0.254, 3.007], [6.398, 6.003, 2.405], [0.986, 10.095, 10.873], [6.88, 6.39, 5.124], [5.41, 6.947, 6.995], [5.834, 5.316, 9.35], [6.587, 1.96, 8.595], [5.988, 9.322, 6.405], [3.225, 2.692, 9.039], [0.732, 4.028, 4.668], [9.583, 5.315, 6.7], [8.686, 4.336, 0.697], [3.459, 10.255, 2.338], [1.192, 3.098, 10.704], [1.325, 6.771, 5.093], [9.542, 10.621, 0.785]]}}, "structure_relaxed_by_dft": {"cubic_cell_side_angstrom": 11.218, "positions_angstrom": {"Al": [[1.287, 3.643, 6.285], [5.825, 9.72, 10.551], [1.955, 3.917, 9.28], [4.347, 6.102, 10.007], [8.141, 8.733, 8.612], [1.997, 9.989, 1.263], [5.811, 7.862, 5.244], [1.669, 5.468, 3.762], [9.952, 7.122, 2.868], [4.666, 10.585, 6.391], [1.507, 7.325, 1.607], [5.74, 1.784, 7.099], [10.215, 4.301, 7.981], [8.36, 1.952, 8.65], [8.527, 11.105, 10.651], [3.973, 3.29, 5.353], [7.463, 5.528, 3.722], [2.834, 1.543, 7.793], [1.098, 6.276, 9.717], [5.183, 8.426, 7.902]], "La": [[7.283, 6.087, 0.053], [0.296, 1.033, 10.661], [6.964, 5.217, 7.351], [7.947, 10.613, 5.599], [9.632, 3.371, 4.766], [5.163, 0.353, 3.341], [3.067, 6.538, 6.562], [7.771, 9.281, 2.129], [1.836, 1.998, 3.281], [2.498, 9.396, 9.274], [4.983, 1.596, 10.354], [10.39, 8.46, 10.759], [4.533, 7.916, 2.154], [7.893, 2.45, 1.733], [2.118, 9.278, 4.558], [11.093, 0.307, 6.656], [10.325, 7.457, 5.992], [10.457, 11.089, 2.973], [11.017, 4.411, 1.026], [4.39, 4.467, 2.228]], "O": [[6.051, 0.674, 5.783], [11.064, 2.973, 7.061], [7.517, 3.729, 3.747], [9.033, 1.506, 10.251], [3.692, 9.294, 7.252], [5.51, 2.56, 1.156], [6.231, 8.503, 0.521], [9.171, 7.434, 1.308], [2.683, 5.466, 9.823], [8.674, 3.648, 8.459], [4.164, 2.463, 3.814], [9.607, 8.646, 3.788], [4.109, 7.761, 4.714], [8.645, 8.765, 6.951], [3.269, 4.808, 4.838], [2.68, 8.364, 0.623], [1.997, 4.604, 7.523], [0.099, 4.89, 9.246], [0.462, 9.359, 6.237], [1.961, 4.111, 2.363], [2.569, 2.366, 6.184], [4.718, 5.946, 0.476], [8.834, 0.798, 7.433], [0.867, 8.96, 2.286], [9.209, 5.813, 3.76], [4.309, 10.589, 10.399], [2.744, 6.538, 2.651], [5.324, 3.367, 6.47], [4.192, 7.676, 9.233], [0.946, 0.248, 4.488], [4.371, 0.718, 7.621], [9.069, 9.959, 9.469], [1.539, 0.548, 8.422], [6.844, 11.102, 11.08], [9.622, 0.996, 4.87], [0.649, 6.599, 0.165], [0.288, 6.297, 2.642], [8.538, 7.275, 9.514], [10.32, 2.458, 2.429], [1.268, 0.496, 1.564], [6.292, 8.999, 3.815], [6.433, 9.149, 8.972], [0.835, 7.72, 8.838], [3.733, 10.887, 4.974], [7.617, 0.248, 2.999], [6.407, 6.017, 2.417], [0.991, 10.089, 10.875], [6.907, 6.414, 5.127], [5.394, 6.954, 6.968], [5.829, 5.365, 9.342], [6.584, 1.936, 8.616], [5.973, 9.328, 6.4], [3.235, 2.689, 9.048], [0.725, 4.031, 4.669], [9.588, 5.317, 6.69], [8.677, 4.329, 0.716], [3.481, 10.26, 2.312], [1.177, 3.084, 10.7], [1.31, 6.757, 5.101], [9.53, 10.593, 0.78]]}}, "run_times": ["melt and quench on the learned potential PET-MAD-S 1.6 (with VASP's single points, to correct its pressure), 6 runs (100 atoms): 3,581 to 4,133 s each on 4 vCPUs (Intel Xeon).", "r²SCAN+rVV10 relaxation in VASP, 6 runs (100 atoms): 363 to 1,317 s each on 16 vCPUs (AMD EPYC, Intel Xeon).", "r²SCAN response to a field in VASP, 4 runs (100 atoms): 1,412 to 2,972 s each on 16 vCPUs (AMD EPYC, Intel Xeon).", "r²SCAN+rVV10 force constants in VASP, 4 runs (100 atoms): 551 to 1,227 s each on 16 vCPUs (AMD EPYC, Intel Xeon).", "r²SCAN+rVV10 elastic constants in VASP, 6 runs (100 atoms): 739 to 1,664 s each on 16 vCPUs (AMD EPYC).", "HSE06 levels in VASP, 4 runs (100 atoms): 163 to 341 s each on 16 vCPUs (AMD EPYC, Intel Xeon).", "r²SCAN optical spectrum in VASP, 4 runs (100 atoms): 434 to 813 s each on 16 vCPUs (AMD EPYC, Intel Xeon)."]}